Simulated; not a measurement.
{"material": "amorphous Ga₀.₉Hf₀.₁O₁.₅₅ on 4H-SiC", "family": "amorphous insulators on GaN and silicon carbide", "design": {"channel": "4H-SiC", "host": "Ga", "guest": "Hf", "share": 0.1, "nitrogen": 0}, "what": "one periodic stack of amorphous Ga₀.₉Hf₀.₁O₁.₅₅ and 4H-SiC(0001), with two interfaces", "formula": "Ga40Hf4C120H24O80Si120", "method": "Quenched from the melt with the learned potential PET-MAD, and partly relaxed in r²SCAN with the channel's inner planes held. The barriers use this stack's line-up, HSE06 edges for the channel, and dielectric-dependent PBE0 edges for the vibrating glass. The channel is two mirrored halves, whose backs are capped with hydrogen and face each other across a gap.", "check_against_measurements": {"summary": "Barriers for holes were compared with 18 photoemission values from three groups, mostly of simple oxides on GaN. A change of insulator within one group's values was 0.63 eV off, against 1.03 eV for predicting no change, but among the metal oxides alone it was hardly better than predicting no change. Barriers for electrons failed the same check (1.6 eV off, no better than no change), and oxynitrides, the interface's own dipole and the other properties are unchecked.", "properties": {"barrier for holes": {"bar": "missed, with an error in a change of 0.63 eV, where 0.5 was allowed and predicting no change gives 1.03", "least_change_taken_as_resolved": "0.65 eV"}}, "failed": {"barrier for electrons": "an error in a change of 1.63 eV, against a bar of 0.50 and 1.60 for predicting no change"}}, "known_limit": "Against 12 measured cases on GaN and SiC, ten of this method's conduction edges were within about 0.8 eV, as often high as low. MgO's was about 3 eV too low, and that of an oxide of Al and Ti 1.5 eV too high. So a change in the barrier for electrons between insulators was no better than predicting none.", "caveats": ["By our own rule, a cell is partly crystallised if its cations' strongest Bragg peak is over half a perfect crystal's. Glassy ones have 0.15 to 0.4 of it, and some lie between.", "The hybrid's gaps of these glasses can miss those of real films by about 2 eV either way. Silica's is 9.9 eV against a measured 8.9 (Afanas'ev and Stesmans, 2000), and MgO's barriers on GaN are 2.3 eV for holes and 0.1 for electrons, against a measured 1.2 and 2.8 (Supardan and colleagues, 2019)."], "quench_ps": 14.1, "partly_crystallised": false, "strongest_bragg_peak_of_the_cations": 0.301, "barriers_ev": {"electrons": -1.289, "holes": 3.023}, "r2scan_gap_at_one_k_point_ev": 1.294, "largest_force_left_ev_angstrom": 0.106, "structure_from_learned_potential": {"lattice_angstrom": [[9.228, 5.328, 0.0], [-9.228, 5.328, 0.0], [0.0, 0.0, 45.239]], "sites_fractional": [["Si", 0.0023, 0.5067, 0.6053], ["Si", 0.173, 0.8398, 0.6062], ["Si", 0.0023, 0.0093, 0.6065], ["Si", 0.173, 0.3392, 0.6062], ["Si", 0.3362, 0.669, 0.6052], ["Si", 0.3339, 0.1682, 0.6059], ["Si", 0.5033, 0.5082, 0.6068], ["Si", 0.6713, 0.8364, 0.6062], ["Si", 0.5021, 0.0074, 0.6067], ["Si", 0.671, 0.3375, 0.6056], ["Si", 0.8348, 0.6698, 0.6065], ["Si", 0.8328, 0.1681, 0.6046], ["C", 0.17, 0.6716, 0.5916], ["C", 0.3363, 0.0043, 0.5915], ["C", 0.1695, 0.1712, 0.5918], ["C", 0.3368, 0.5039, 0.5913], ["C", 0.5037, 0.8387, 0.5932], ["C", 0.5019, 0.3378, 0.5934], ["C", 0.6698, 0.6705, 0.5918], ["C", 0.8348, 0.0026, 0.5913], ["C", 0.6678, 0.1704, 0.5912], ["C", 0.8354, 0.5046, 0.5915], ["C", 0.0031, 0.8389, 0.5937], ["C", 0.0029, 0.3375, 0.5929], ["Si", 0.1672, 0.6676, 0.5501], ["Si", 0.3338, 0.0006, 0.5501], ["Si", 0.167, 0.1673, 0.5502], ["Si", 0.3339, 0.5004, 0.5501], ["Si", 0.5008, 0.8345, 0.5507], ["Si", 0.5001, 0.3342, 0.5508], ["Si", 0.6671, 0.6672, 0.5503], ["Si", 0.8334, 1.0, 0.55], ["Si", 0.6664, 0.167, 0.55], ["Si", 0.8335, 0.5007, 0.5501], ["Si", 0.0004, 0.8344, 0.551], ["Si", 0.0006, 0.3341, 0.5506], ["C", 0.1667, 0.5, 0.5363], ["C", 0.3333, 0.8333, 0.5363], ["C", 0.1667, 1.0, 0.5363], ["C", 0.3333, 0.3333, 0.5363], ["C", 0.5, 0.6667, 0.5363], ["C", 0.5, 0.1667, 0.5363], ["C", 0.6667, 0.5, 0.5363], ["C", 0.8333, 0.8333, 0.5363], ["C", 0.6667, 1.0, 0.5363], ["C", 0.8333, 0.3333, 0.5363], ["C", 0.0, 0.6667, 0.5363], ["C", 0.0, 0.1667, 0.5363], ["Si", 0.1667, 0.5, 0.4945], ["Si", 0.3333, 0.8333, 0.4945], ["Si", 0.1667, 1.0, 0.4945], ["Si", 0.3333, 0.3333, 0.4945], ["Si", 0.5, 0.6667, 0.4945], ["Si", 0.5, 0.1667, 0.4945], ["Si", 0.6667, 0.5, 0.4945], ["Si", 0.8333, 0.8333, 0.4945], ["Si", 0.6667, 1.0, 0.4945], ["Si", 0.8333, 0.3333, 0.4945], ["Si", 0.0, 0.6667, 0.4945], ["Si", 0.0, 0.1667, 0.4945], ["C", 0.1667, 0.6667, 0.4805], ["C", 0.3333, 0.0, 0.4805], ["C", 0.1667, 0.1667, 0.4805], ["C", 0.3333, 0.5, 0.4805], ["C", 0.5, 0.8333, 0.4805], ["C", 0.5, 0.3333, 0.4805], ["C", 0.6667, 0.6667, 0.4805], ["C", 0.8333, 0.0, 0.4805], ["C", 0.6667, 0.1667, 0.4805], ["C", 0.8333, 0.5, 0.4805], ["C", 0.0, 0.8333, 0.4805], ["C", 0.0, 0.3333, 0.4805], ["Si", 0.1667, 0.6667, 0.4388], ["Si", 0.3333, 0.0, 0.4388], ["Si", 0.1667, 0.1667, 0.4388], ["Si", 0.3333, 0.5, 0.4388], ["Si", 0.5, 0.8333, 0.4388], ["Si", 0.5, 0.3333, 0.4388], ["Si", 0.6667, 0.6667, 0.4388], ["Si", 0.8333, 0.0, 0.4388], ["Si", 0.6667, 0.1667, 0.4388], ["Si", 0.8333, 0.5, 0.4388], ["Si", 0.0, 0.8333, 0.4388], ["Si", 0.0, 0.3333, 0.4388], ["C", 1.0, 0.5, 0.425], ["C", 0.1667, 0.8333, 0.425], ["C", 0.0, 0.0, 0.425], ["C", 0.1667, 0.3333, 0.425], ["C", 0.3333, 0.6667, 0.425], ["C", 0.3333, 0.1667, 0.425], ["C", 0.5, 0.5, 0.425], ["C", 0.6667, 0.8333, 0.425], ["C", 0.5, 1.0, 0.425], ["C", 0.6667, 0.3333, 0.425], ["C", 0.8333, 0.6667, 0.425], ["C", 0.8333, 0.1667, 0.425], ["Si", 1.0, 0.5, 0.3831], ["Si", 0.1667, 0.8333, 0.3831], ["Si", 0.0, 0.0, 0.3831], ["Si", 0.1667, 0.3333, 0.3831], ["Si", 0.3333, 0.6667, 0.3831], ["Si", 0.3333, 0.1667, 0.3831], ["Si", 0.5, 0.5, 0.3831], ["Si", 0.6667, 0.8333, 0.3831], ["Si", 0.5, 1.0, 0.3831], ["Si", 0.6667, 0.3333, 0.3831], ["Si", 0.8333, 0.6667, 0.3831], ["Si", 0.8333, 0.1667, 0.3831], ["C", 0.1667, 0.6667, 0.3692], ["C", 0.3333, 0.0, 0.3692], ["C", 0.1667, 0.1667, 0.3692], ["C", 0.3333, 0.5, 0.3692], ["C", 0.5, 0.8333, 0.3692], ["C", 0.5, 0.3333, 0.3692], ["C", 0.6667, 0.6667, 0.3692], ["C", 0.8333, 0.0, 0.3692], ["C", 0.6667, 0.1667, 0.3692], ["C", 0.8333, 0.5, 0.3692], ["C", 0.0, 0.8333, 0.3692], ["C", 0.0, 0.3333, 0.3692], ["H", 0.1667, 0.6667, 0.3455], ["H", 0.3333, 0.0, 0.3455], ["H", 0.1667, 0.1667, 0.3455], ["H", 0.3333, 0.5, 0.3455], ["H", 0.5, 0.8333, 0.3455], ["H", 0.5, 0.3333, 0.3455], ["H", 0.6667, 0.6667, 0.3455], ["H", 0.8333, 0.0, 0.3455], ["H", 0.6667, 0.1667, 0.3455], ["H", 0.8333, 0.5, 0.3455], ["H", 0.0, 0.8333, 0.3455], ["H", 0.0, 0.3333, 0.3455], ["Si", 0.9995, 0.4994, 0.0006], ["Si", 0.167, 0.8335, 0.0005], ["Si", 0.0005, 0.0034, 0.9988], ["Si", 0.1685, 0.3321, 0.0005], ["Si", 0.3318, 0.6646, 0.0001], ["Si", 0.33, 0.1633, 0.9977], ["Si", 0.4985, 0.5007, 0.9993], ["Si", 0.6668, 0.8337, 0.0003], ["Si", 0.5, 0.0012, 0.9981], ["Si", 0.6698, 0.3378, 0.9973], ["Si", 0.8315, 0.6702, 0.001], ["Si", 0.8342, 0.1685, 1.0], ["C", 0.1653, 0.6656, 0.0142], ["C", 0.3345, 0.0008, 0.0135], ["C", 0.1663, 0.165, 0.0137], ["C", 0.3329, 0.499, 0.0143], ["C", 0.5002, 0.8343, 0.0132], ["C", 0.4994, 0.332, 0.0118], ["C", 0.6649, 0.6676, 0.0145], ["C", 0.8335, 0.0012, 0.0134], ["C", 0.6674, 0.1695, 0.0125], ["C", 0.834, 0.5028, 0.0136], ["C", 0.9994, 0.8367, 0.0135], ["C", 0.0007, 0.3337, 0.0141], ["Si", 0.1663, 0.6663, 0.0556], ["Si", 0.3341, 0.0007, 0.0551], ["Si", 0.1668, 0.166, 0.0553], ["Si", 0.3334, 0.4997, 0.0556], ["Si", 0.5, 0.8337, 0.0551], ["Si", 0.4998, 0.3326, 0.0544], ["Si", 0.666, 0.6667, 0.0558], ["Si", 0.8336, 0.0002, 0.0554], ["Si", 0.6665, 0.1674, 0.0547], ["Si", 0.8332, 0.5002, 0.0554], ["Si", 0.9999, 0.8344, 0.0554], ["Si", 0.0001, 0.3335, 0.0557], ["C", 0.1667, 0.5, 0.0695], ["C", 0.3333, 0.8333, 0.0695], ["C", 0.1667, 1.0, 0.0695], ["C", 0.3333, 0.3333, 0.0695], ["C", 0.5, 0.6667, 0.0695], ["C", 0.5, 0.1667, 0.0695], ["C", 0.6667, 0.5, 0.0695], ["C", 0.8333, 0.8333, 0.0695], ["C", 0.6667, 1.0, 0.0695], ["C", 0.8333, 0.3333, 0.0695], ["C", 0.0, 0.6667, 0.0695], ["C", 0.0, 0.1667, 0.0695], ["Si", 0.1667, 0.5, 0.1113], ["Si", 0.3333, 0.8333, 0.1113], ["Si", 0.1667, 1.0, 0.1113], ["Si", 0.3333, 0.3333, 0.1113], ["Si", 0.5, 0.6667, 0.1113], ["Si", 0.5, 0.1667, 0.1113], ["Si", 0.6667, 0.5, 0.1113], ["Si", 0.8333, 0.8333, 0.1113], ["Si", 0.6667, 1.0, 0.1113], ["Si", 0.8333, 0.3333, 0.1113], ["Si", 0.0, 0.6667, 0.1113], ["Si", 0.0, 0.1667, 0.1113], ["C", 0.1667, 0.6667, 0.1253], ["C", 0.3333, 0.0, 0.1253], ["C", 0.1667, 0.1667, 0.1253], ["C", 0.3333, 0.5, 0.1253], ["C", 0.5, 0.8333, 0.1253], ["C", 0.5, 0.3333, 0.1253], ["C", 0.6667, 0.6667, 0.1253], ["C", 0.8333, 0.0, 0.1253], ["C", 0.6667, 0.1667, 0.1253], ["C", 0.8333, 0.5, 0.1253], ["C", 0.0, 0.8333, 0.1253], ["C", 0.0, 0.3333, 0.1253], ["Si", 0.1667, 0.6667, 0.167], ["Si", 0.3333, 0.0, 0.167], ["Si", 0.1667, 0.1667, 0.167], ["Si", 0.3333, 0.5, 0.167], ["Si", 0.5, 0.8333, 0.167], ["Si", 0.5, 0.3333, 0.167], ["Si", 0.6667, 0.6667, 0.167], ["Si", 0.8333, 0.0, 0.167], ["Si", 0.6667, 0.1667, 0.167], ["Si", 0.8333, 0.5, 0.167], ["Si", 0.0, 0.8333, 0.167], ["Si", 0.0, 0.3333, 0.167], ["C", 1.0, 0.5, 0.1808], ["C", 0.1667, 0.8333, 0.1808], ["C", 0.0, 0.0, 0.1808], ["C", 0.1667, 0.3333, 0.1808], ["C", 0.3333, 0.6667, 0.1808], ["C", 0.3333, 0.1667, 0.1808], ["C", 0.5, 0.5, 0.1808], ["C", 0.6667, 0.8333, 0.1808], ["C", 0.5, 1.0, 0.1808], ["C", 0.6667, 0.3333, 0.1808], ["C", 0.8333, 0.6667, 0.1808], ["C", 0.8333, 0.1667, 0.1808], ["Si", 1.0, 0.5, 0.2226], ["Si", 0.1667, 0.8333, 0.2226], ["Si", 0.0, 0.0, 0.2226], ["Si", 0.1667, 0.3333, 0.2226], ["Si", 0.3333, 0.6667, 0.2226], ["Si", 0.3333, 0.1667, 0.2226], ["Si", 0.5, 0.5, 0.2226], ["Si", 0.6667, 0.8333, 0.2226], ["Si", 0.5, 1.0, 0.2226], ["Si", 0.6667, 0.3333, 0.2226], ["Si", 0.8333, 0.6667, 0.2226], ["Si", 0.8333, 0.1667, 0.2226], ["C", 0.1667, 0.6667, 0.2366], ["C", 0.3333, 0.0, 0.2366], ["C", 0.1667, 0.1667, 0.2366], ["C", 0.3333, 0.5, 0.2366], ["C", 0.5, 0.8333, 0.2366], ["C", 0.5, 0.3333, 0.2366], ["C", 0.6667, 0.6667, 0.2366], ["C", 0.8333, 0.0, 0.2366], ["C", 0.6667, 0.1667, 0.2366], ["C", 0.8333, 0.5, 0.2366], ["C", 0.0, 0.8333, 0.2366], ["C", 0.0, 0.3333, 0.2366], ["H", 0.1667, 0.6667, 0.2602], ["H", 0.3333, 0.0, 0.2602], ["H", 0.1667, 0.1667, 0.2602], ["H", 0.3333, 0.5, 0.2602], ["H", 0.5, 0.8333, 0.2602], ["H", 0.5, 0.3333, 0.2602], ["H", 0.6667, 0.6667, 0.2602], ["H", 0.8333, 0.0, 0.2602], ["H", 0.6667, 0.1667, 0.2602], ["H", 0.8333, 0.5, 0.2602], ["H", 0.0, 0.8333, 0.2602], ["H", 0.0, 0.3333, 0.2602], ["O", 0.666, 0.6952, 0.7617], ["O", 0.0037, 0.5278, 0.6414], ["Ga", 0.2903, 0.6825, 0.8489], ["O", 0.2473, 0.2425, 0.9029], ["O", 0.0198, 0.1751, 0.6934], ["Ga", 0.1573, 0.3457, 0.8878], ["Ga", 0.6686, 0.7122, 0.8124], ["O", 0.1105, 0.9319, 0.9108], ["O", 0.3199, 0.8559, 0.6923], ["O", 0.1724, 0.1307, 0.7519], ["Ga", 0.8366, 0.5241, 0.9441], ["O", 0.5274, 0.6422, 0.6951], ["O", 0.8481, 0.7154, 0.8056], ["O", 0.4745, 0.8116, 0.8613], ["Ga", 0.8229, 0.0044, 0.6651], ["Ga", 0.6621, 0.5475, 0.8739], ["Ga", 0.0286, 0.3465, 0.9448], ["Ga", 0.3551, 0.5126, 0.6705], ["O", 0.8498, 0.1709, 0.9633], ["O", 0.1933, 0.3451, 0.6421], ["O", 0.328, 0.6559, 0.6412], ["O", 0.974, 0.1957, 0.914], ["O", 0.9897, 0.2863, 0.8606], ["O", 0.3121, 0.1512, 0.9618], ["O", 0.3505, 0.0101, 0.7443], ["O", 0.3232, 0.6471, 0.8085], ["Ga", 0.8225, 0.003, 0.9405], ["O", 0.1688, 0.7039, 0.751], ["Ga", 0.1657, 0.1025, 0.9356], ["O", 0.7476, 0.2638, 0.7444], ["O", 0.6656, 0.8855, 0.8028], ["O", 0.7231, 0.0667, 0.6922], ["Ga", 0.6894, 0.6821, 0.67], ["O", 0.5076, 0.5109, 0.81], ["Ga", 0.6716, 0.174, 0.6655], ["O", 0.0011, 0.0378, 0.6423], ["Hf", 0.0009, 0.0003, 0.7169], ["O", 0.6913, 0.3576, 0.9613], ["O", 0.6887, 0.8366, 0.6427], ["Hf", 0.8925, 0.2405, 0.7159], ["O", 0.8331, 0.3435, 0.6874], ["Ga", 0.5529, 0.1681, 0.7334], ["O", 0.3405, 0.3409, 0.6873], ["Ga", 0.3515, 0.2917, 0.7575], ["Ga", 0.1659, 0.8032, 0.9274], ["Ga", 0.9178, 0.7654, 0.9007], ["O", 0.7272, 0.4133, 0.8124], ["O", 0.3546, 0.4669, 0.7536], ["O", 0.6792, 0.012, 0.9118], ["O", 0.4123, 0.7255, 0.7472], ["O", 0.5208, 0.3675, 0.8607], ["Ga", 0.339, 0.6453, 0.9265], ["O", 0.8136, 0.1506, 0.6405], ["O", 0.4778, 0.126, 0.8993], ["Ga", 0.6367, 0.8232, 0.8846], ["Ga", 0.997, 0.3267, 0.8207], ["O", 0.1654, 0.4794, 0.9151], ["O", 0.3206, 0.6588, 0.9651], ["O", 0.9926, 0.8456, 0.7467], ["O", 0.8184, 0.6688, 0.9645], ["Ga", 0.3247, 0.0113, 0.6694], ["O", 0.1627, 0.3217, 0.9646], ["O", 0.0329, 0.4206, 0.7442], ["O", 0.9948, 0.4995, 0.8077], ["O", 0.825, 0.6575, 0.6428], ["Ga", 0.5369, 0.354, 0.8197], ["Ga", 0.5923, 0.9478, 0.8338], ["Ga", 0.2651, 0.9438, 0.8388], ["Ga", 0.9012, 0.5917, 0.827], ["O", 0.5138, 0.1698, 0.6911], ["O", 0.5008, 0.5155, 0.9638], ["O", 0.3184, 0.1529, 0.6423], ["O", 0.4305, 0.2265, 0.7901], ["O", 0.8686, 0.0655, 0.744], ["O", 0.164, 0.3648, 0.8], ["Hf", 0.2267, 0.5533, 0.768], ["Ga", 0.6388, 0.6585, 0.9413], ["O", 0.8116, 0.862, 0.9082], ["O", 0.8358, 0.8638, 0.6911], ["O", 0.9839, 0.6464, 0.9176], ["O", 0.7108, 0.5733, 0.9136], ["O", 0.8307, 0.21, 0.7985], ["Hf", 0.1798, 0.6679, 0.6696], ["Ga", 0.3749, 0.1962, 0.8823], ["O", 0.1716, 0.0326, 0.6906], ["O", 0.5015, 0.0291, 0.6428], ["O", 0.7515, 0.9979, 0.8574], ["O", 0.1601, 0.8339, 0.9656], ["Ga", 0.3312, 0.481, 0.8218], ["O", 0.5095, 0.5327, 0.6427], ["Ga", 0.3423, 0.8369, 0.7317], ["O", 0.9949, 0.0142, 0.9611], ["Ga", 0.1703, 0.9638, 0.7636], ["O", 0.516, 0.6789, 0.9126], ["O", 0.478, 0.0276, 0.8269], ["O", 0.8606, 0.6285, 0.8643], ["Ga", 0.5163, 0.6375, 0.7353], ["O", 0.6869, 0.3382, 0.6417], ["O", 0.9861, 0.4824, 0.9633], ["Ga", 0.8198, 0.3731, 0.7802], ["Ga", 0.8374, 0.5028, 0.6673], ["O", 0.2674, 0.1036, 0.8499], ["O", 0.2228, 0.5415, 0.6928], ["O", 0.5056, 0.0046, 0.9627], ["Ga", 0.1777, 0.1876, 0.666], ["O", 0.1949, 0.8457, 0.6423], ["O", 0.6838, 0.8371, 0.9632], ["O", 0.2344, 0.9247, 0.7972], ["O", 0.9998, 0.6338, 0.6936], ["Ga", 0.8388, 0.1394, 0.8843], ["Ga", 0.5001, 0.0056, 0.9231], ["Ga", 0.4349, 0.0471, 0.7881], ["O", 0.6479, 0.6959, 0.8549], ["Ga", 0.5145, 0.3544, 0.6944], ["O", 0.5653, 0.0261, 0.7644], ["Ga", 0.0016, 0.5743, 0.7308], ["Ga", 0.7431, 0.0392, 0.7743], ["O", 0.2734, 0.4974, 0.8593], ["Ga", 0.833, 0.6926, 0.7644], ["O", 0.5092, 0.321, 0.7355], ["O", 0.1688, 0.7547, 0.8501], ["O", 0.6902, 0.5167, 0.6884], ["O", 0.3336, 0.8136, 0.914], ["O", 0.8538, 0.5378, 0.7564]]}, "structure_after_r2scan": {"lattice_angstrom": [[9.228, 5.328, 0.0], [-9.228, 5.328, 0.0], [0.0, 0.0, 45.239]], "sites_fractional": [["Si", 0.9991, 0.5019, 0.6053], ["Si", 0.17, 0.8348, 0.6061], ["Si", 0.9995, 0.0045, 0.6063], ["Si", 0.1703, 0.3346, 0.6063], ["Si", 0.3331, 0.6643, 0.6053], ["Si", 0.3311, 0.1636, 0.6059], ["Si", 0.5005, 0.5035, 0.6066], ["Si", 0.6681, 0.8315, 0.6059], ["Si", 0.4993, 0.0026, 0.6064], ["Si", 0.6683, 0.3328, 0.6055], ["Si", 0.8316, 0.6646, 0.6066], ["Si", 0.8304, 0.1636, 0.6047], ["C", 0.1673, 0.6672, 0.5917], ["C", 0.3336, 0.0001, 0.5916], ["C", 0.1671, 0.1672, 0.5919], ["C", 0.3343, 0.4999, 0.5915], ["C", 0.5008, 0.8343, 0.5934], ["C", 0.4996, 0.3336, 0.5936], ["C", 0.6673, 0.6662, 0.5919], ["C", 0.8325, 0.9986, 0.5914], ["C", 0.6657, 0.1663, 0.5914], ["C", 0.8328, 0.5003, 0.5916], ["C", 0.0004, 0.8345, 0.594], ["C", 0.0005, 0.3334, 0.5932], ["Si", 0.1668, 0.6668, 0.5501], ["Si", 0.3334, 1.0, 0.5501], ["Si", 0.1667, 0.1667, 0.5503], ["Si", 0.3335, 0.4997, 0.5501], ["Si", 0.5003, 0.8337, 0.5507], ["Si", 0.4997, 0.3335, 0.5508], ["Si", 0.6667, 0.6664, 0.5503], ["Si", 0.8331, 0.9994, 0.55], ["Si", 0.6661, 0.1664, 0.55], ["Si", 0.8331, 0.5001, 0.5501], ["Si", 1.0, 0.8336, 0.5509], ["Si", 0.0003, 0.3334, 0.5506], ["C", 0.1667, 0.5, 0.5363], ["C", 0.3333, 0.8333, 0.5363], ["C", 0.1667, 1.0, 0.5363], ["C", 0.3333, 0.3333, 0.5363], ["C", 0.5, 0.6667, 0.5363], ["C", 0.5, 0.1667, 0.5363], ["C", 0.6667, 0.5, 0.5363], ["C", 0.8333, 0.8333, 0.5363], ["C", 0.6667, 1.0, 0.5363], ["C", 0.8333, 0.3333, 0.5363], ["C", 0.0, 0.6667, 0.5363], ["C", 0.0, 0.1667, 0.5363], ["Si", 0.1667, 0.5, 0.4945], ["Si", 0.3333, 0.8333, 0.4945], ["Si", 0.1667, 1.0, 0.4945], ["Si", 0.3333, 0.3333, 0.4945], ["Si", 0.5, 0.6667, 0.4945], ["Si", 0.5, 0.1667, 0.4945], ["Si", 0.6667, 0.5, 0.4945], ["Si", 0.8333, 0.8333, 0.4945], ["Si", 0.6667, 1.0, 0.4945], ["Si", 0.8333, 0.3333, 0.4945], ["Si", 0.0, 0.6667, 0.4945], ["Si", 0.0, 0.1667, 0.4945], ["C", 0.1667, 0.6667, 0.4805], ["C", 0.3333, 0.0, 0.4805], ["C", 0.1667, 0.1667, 0.4805], ["C", 0.3333, 0.5, 0.4805], ["C", 0.5, 0.8333, 0.4805], ["C", 0.5, 0.3333, 0.4805], ["C", 0.6667, 0.6667, 0.4805], ["C", 0.8333, 0.0, 0.4805], ["C", 0.6667, 0.1667, 0.4805], ["C", 0.8333, 0.5, 0.4805], ["C", 0.0, 0.8333, 0.4805], ["C", 0.0, 0.3333, 0.4805], ["Si", 0.1667, 0.6667, 0.4388], ["Si", 0.3333, 0.0, 0.4388], ["Si", 0.1667, 0.1667, 0.4388], ["Si", 0.3333, 0.5, 0.4388], ["Si", 0.5, 0.8333, 0.4388], ["Si", 0.5, 0.3333, 0.4388], ["Si", 0.6667, 0.6667, 0.4388], ["Si", 0.8333, 0.0, 0.4388], ["Si", 0.6667, 0.1667, 0.4388], ["Si", 0.8333, 0.5, 0.4388], ["Si", 0.0, 0.8333, 0.4388], ["Si", 0.0, 0.3333, 0.4388], ["C", 1.0, 0.5, 0.425], ["C", 0.1667, 0.8333, 0.425], ["C", 0.0, 0.0, 0.425], ["C", 0.1667, 0.3333, 0.425], ["C", 0.3333, 0.6667, 0.425], ["C", 0.3333, 0.1667, 0.425], ["C", 0.5, 0.5, 0.425], ["C", 0.6667, 0.8333, 0.425], ["C", 0.5, 1.0, 0.425], ["C", 0.6667, 0.3333, 0.425], ["C", 0.8333, 0.6667, 0.425], ["C", 0.8333, 0.1667, 0.425], ["Si", 1.0, 0.5, 0.3831], ["Si", 0.1667, 0.8333, 0.3831], ["Si", 0.0, 0.0, 0.3831], ["Si", 0.1667, 0.3333, 0.3831], ["Si", 0.3333, 0.6667, 0.3831], ["Si", 0.3333, 0.1667, 0.3831], ["Si", 0.5, 0.5, 0.3831], ["Si", 0.6667, 0.8333, 0.3831], ["Si", 0.5, 1.0, 0.3831], ["Si", 0.6667, 0.3333, 0.3831], ["Si", 0.8333, 0.6667, 0.3831], ["Si", 0.8333, 0.1667, 0.3831], ["C", 0.1667, 0.6667, 0.3692], ["C", 0.3333, 0.0, 0.3692], ["C", 0.1667, 0.1667, 0.3692], ["C", 0.3333, 0.5, 0.3692], ["C", 0.5, 0.8333, 0.3692], ["C", 0.5, 0.3333, 0.3692], ["C", 0.6667, 0.6667, 0.3692], ["C", 0.8333, 0.0, 0.3692], ["C", 0.6667, 0.1667, 0.3692], ["C", 0.8333, 0.5, 0.3692], ["C", 0.0, 0.8333, 0.3692], ["C", 0.0, 0.3333, 0.3692], ["H", 0.1667, 0.6667, 0.3455], ["H", 0.3333, 0.0, 0.3455], ["H", 0.1667, 0.1667, 0.3455], ["H", 0.3333, 0.5, 0.3455], ["H", 0.5, 0.8333, 0.3455], ["H", 0.5, 0.3333, 0.3455], ["H", 0.6667, 0.6667, 0.3455], ["H", 0.8333, 0.0, 0.3455], ["H", 0.6667, 0.1667, 0.3455], ["H", 0.8333, 0.5, 0.3455], ["H", 0.0, 0.8333, 0.3455], ["H", 0.0, 0.3333, 0.3455], ["Si", 0.9994, 0.4982, 0.001], ["Si", 0.1666, 0.8321, 0.0004], ["Si", 0.9999, 0.002, 0.9992], ["Si", 0.1683, 0.3316, 0.0008], ["Si", 0.3315, 0.6636, 0.0004], ["Si", 0.3294, 0.1621, 0.9979], ["Si", 0.4977, 0.4992, 0.9996], ["Si", 0.6662, 0.8321, 0.0006], ["Si", 0.4997, 0.9996, 0.9986], ["Si", 0.6685, 0.3359, 0.9975], ["Si", 0.8313, 0.6687, 0.0011], ["Si", 0.8334, 0.1672, 0.0003], ["C", 0.1652, 0.6649, 0.0141], ["C", 0.3338, 0.9994, 0.0133], ["C", 0.1661, 0.1644, 0.0137], ["C", 0.3327, 0.4983, 0.0144], ["C", 0.4999, 0.8328, 0.0132], ["C", 0.4986, 0.3307, 0.0118], ["C", 0.6648, 0.6662, 0.0144], ["C", 0.8328, 0.9999, 0.0134], ["C", 0.6668, 0.1681, 0.0126], ["C", 0.8336, 0.5016, 0.0136], ["C", 0.9993, 0.8353, 0.0134], ["C", 0.0002, 0.3326, 0.0142], ["Si", 0.1663, 0.6662, 0.0557], ["Si", 0.3338, 0.0003, 0.0551], ["Si", 0.1667, 0.1658, 0.0554], ["Si", 0.3333, 0.4995, 0.0557], ["Si", 0.4999, 0.8332, 0.0553], ["Si", 0.4995, 0.3322, 0.0545], ["Si", 0.6659, 0.6664, 0.0558], ["Si", 0.8334, 0.9999, 0.0555], ["Si", 0.6664, 0.1672, 0.0549], ["Si", 0.8332, 0.5001, 0.0555], ["Si", 1.0, 0.8342, 0.0555], ["Si", 0.0, 0.3333, 0.0558], ["C", 0.1667, 0.5, 0.0695], ["C", 0.3333, 0.8333, 0.0695], ["C", 0.1667, 1.0, 0.0695], ["C", 0.3333, 0.3333, 0.0695], ["C", 0.5, 0.6667, 0.0695], ["C", 0.5, 0.1667, 0.0695], ["C", 0.6667, 0.5, 0.0695], ["C", 0.8333, 0.8333, 0.0695], ["C", 0.6667, 1.0, 0.0695], ["C", 0.8333, 0.3333, 0.0695], ["C", 0.0, 0.6667, 0.0695], ["C", 0.0, 0.1667, 0.0695], ["Si", 0.1667, 0.5, 0.1113], ["Si", 0.3333, 0.8333, 0.1113], ["Si", 0.1667, 1.0, 0.1113], ["Si", 0.3333, 0.3333, 0.1113], ["Si", 0.5, 0.6667, 0.1113], ["Si", 0.5, 0.1667, 0.1113], ["Si", 0.6667, 0.5, 0.1113], ["Si", 0.8333, 0.8333, 0.1113], ["Si", 0.6667, 1.0, 0.1113], ["Si", 0.8333, 0.3333, 0.1113], ["Si", 0.0, 0.6667, 0.1113], ["Si", 0.0, 0.1667, 0.1113], ["C", 0.1667, 0.6667, 0.1253], ["C", 0.3333, 0.0, 0.1253], ["C", 0.1667, 0.1667, 0.1253], ["C", 0.3333, 0.5, 0.1253], ["C", 0.5, 0.8333, 0.1253], ["C", 0.5, 0.3333, 0.1253], ["C", 0.6667, 0.6667, 0.1253], ["C", 0.8333, 0.0, 0.1253], ["C", 0.6667, 0.1667, 0.1253], ["C", 0.8333, 0.5, 0.1253], ["C", 0.0, 0.8333, 0.1253], ["C", 0.0, 0.3333, 0.1253], ["Si", 0.1667, 0.6667, 0.167], ["Si", 0.3333, 0.0, 0.167], ["Si", 0.1667, 0.1667, 0.167], ["Si", 0.3333, 0.5, 0.167], ["Si", 0.5, 0.8333, 0.167], ["Si", 0.5, 0.3333, 0.167], ["Si", 0.6667, 0.6667, 0.167], ["Si", 0.8333, 0.0, 0.167], ["Si", 0.6667, 0.1667, 0.167], ["Si", 0.8333, 0.5, 0.167], ["Si", 0.0, 0.8333, 0.167], ["Si", 0.0, 0.3333, 0.167], ["C", 1.0, 0.5, 0.1808], ["C", 0.1667, 0.8333, 0.1808], ["C", 0.0, 0.0, 0.1808], ["C", 0.1667, 0.3333, 0.1808], ["C", 0.3333, 0.6667, 0.1808], ["C", 0.3333, 0.1667, 0.1808], ["C", 0.5, 0.5, 0.1808], ["C", 0.6667, 0.8333, 0.1808], ["C", 0.5, 1.0, 0.1808], ["C", 0.6667, 0.3333, 0.1808], ["C", 0.8333, 0.6667, 0.1808], ["C", 0.8333, 0.1667, 0.1808], ["Si", 1.0, 0.5, 0.2226], ["Si", 0.1667, 0.8333, 0.2226], ["Si", 0.0, 0.0, 0.2226], ["Si", 0.1667, 0.3333, 0.2226], ["Si", 0.3333, 0.6667, 0.2226], ["Si", 0.3333, 0.1667, 0.2226], ["Si", 0.5, 0.5, 0.2226], ["Si", 0.6667, 0.8333, 0.2226], ["Si", 0.5, 1.0, 0.2226], ["Si", 0.6667, 0.3333, 0.2226], ["Si", 0.8333, 0.6667, 0.2226], ["Si", 0.8333, 0.1667, 0.2226], ["C", 0.1667, 0.6667, 0.2366], ["C", 0.3333, 0.0, 0.2366], ["C", 0.1667, 0.1667, 0.2366], ["C", 0.3333, 0.5, 0.2366], ["C", 0.5, 0.8333, 0.2366], ["C", 0.5, 0.3333, 0.2366], ["C", 0.6667, 0.6667, 0.2366], ["C", 0.8333, 0.0, 0.2366], ["C", 0.6667, 0.1667, 0.2366], ["C", 0.8333, 0.5, 0.2366], ["C", 0.0, 0.8333, 0.2366], ["C", 0.0, 0.3333, 0.2366], ["H", 0.1667, 0.6667, 0.2602], ["H", 0.3333, 0.0, 0.2602], ["H", 0.1667, 0.1667, 0.2602], ["H", 0.3333, 0.5, 0.2602], ["H", 0.5, 0.8333, 0.2602], ["H", 0.5, 0.3333, 0.2602], ["H", 0.6667, 0.6667, 0.2602], ["H", 0.8333, 0.0, 0.2602], ["H", 0.6667, 0.1667, 0.2602], ["H", 0.8333, 0.5, 0.2602], ["H", 0.0, 0.8333, 0.2602], ["H", 0.0, 0.3333, 0.2602], ["O", 0.6482, 0.6716, 0.7618], ["O", 0.9978, 0.5196, 0.6415], ["Ga", 0.2862, 0.6655, 0.8499], ["O", 0.2399, 0.2291, 0.9031], ["O", 0.0134, 0.1616, 0.6941], ["Ga", 0.1498, 0.334, 0.8887], ["Ga", 0.6545, 0.6912, 0.8116], ["O", 0.1078, 0.9223, 0.9109], ["O", 0.3126, 0.8446, 0.6926], ["O", 0.1582, 0.1087, 0.7527], ["Ga", 0.8368, 0.5192, 0.9449], ["O", 0.5175, 0.6286, 0.6953], ["O", 0.8318, 0.6916, 0.8046], ["O", 0.472, 0.7947, 0.861], ["Ga", 0.8165, 0.9925, 0.6646], ["Ga", 0.6583, 0.5335, 0.8739], ["Ga", 0.0264, 0.3426, 0.9455], ["Ga", 0.3459, 0.5006, 0.67], ["O", 0.8499, 0.1691, 0.9634], ["O", 0.1897, 0.3374, 0.6425], ["O", 0.3223, 0.6479, 0.6415], ["O", 0.9726, 0.1928, 0.9138], ["O", 0.9797, 0.2729, 0.8604], ["O", 0.3112, 0.1482, 0.9619], ["O", 0.3355, 0.9895, 0.7452], ["O", 0.3096, 0.6271, 0.8089], ["Ga", 0.8199, 0.9997, 0.9413], ["O", 0.1536, 0.6849, 0.7515], ["Ga", 0.1626, 0.0911, 0.9362], ["O", 0.7311, 0.2402, 0.7441], ["O", 0.6567, 0.867, 0.8027], ["O", 0.7141, 0.0522, 0.6917], ["Ga", 0.679, 0.6685, 0.6694], ["O", 0.4933, 0.4894, 0.8107], ["Ga", 0.6665, 0.164, 0.6649], ["O", 0.9968, 0.0309, 0.6425], ["Hf", 0.9938, 0.9839, 0.7163], ["O", 0.689, 0.3545, 0.9614], ["O", 0.6829, 0.8273, 0.6425], ["Hf", 0.8816, 0.2225, 0.7156], ["O", 0.8262, 0.3317, 0.6878], ["Ga", 0.5371, 0.1485, 0.7329], ["O", 0.3322, 0.3295, 0.6879], ["Ga", 0.3372, 0.2708, 0.7576], ["Ga", 0.164, 0.7932, 0.9275], ["Ga", 0.9144, 0.7574, 0.9012], ["O", 0.7092, 0.3877, 0.8116], ["O", 0.3393, 0.4457, 0.7543], ["O", 0.6799, 0.01, 0.9125], ["O", 0.3948, 0.7029, 0.7475], ["O", 0.516, 0.3528, 0.8614], ["Ga", 0.3394, 0.6381, 0.927], ["O", 0.8091, 0.1423, 0.6407], ["O", 0.4741, 0.1181, 0.9004], ["Ga", 0.6355, 0.809, 0.8838], ["Ga", 0.9809, 0.306, 0.8204], ["O", 0.1653, 0.4737, 0.9153], ["O", 0.3197, 0.6569, 0.9652], ["O", 0.9773, 0.8268, 0.7468], ["O", 0.8175, 0.665, 0.9643], ["Ga", 0.3201, 0.0003, 0.6687], ["O", 0.1621, 0.3214, 0.9648], ["O", 0.017, 0.4014, 0.7446], ["O", 0.9787, 0.4786, 0.807], ["O", 0.8178, 0.6471, 0.6431], ["Ga", 0.5206, 0.331, 0.8203], ["Ga", 0.5861, 0.9322, 0.8335], ["Ga", 0.2622, 0.9296, 0.8397], ["Ga", 0.8798, 0.5654, 0.8257], ["O", 0.5063, 0.1574, 0.6911], ["O", 0.4997, 0.5122, 0.9639], ["O", 0.3133, 0.1449, 0.6425], ["O", 0.4161, 0.2059, 0.7903], ["O", 0.8575, 0.0476, 0.7438], ["O", 0.1486, 0.3462, 0.8], ["Hf", 0.2107, 0.5328, 0.7684], ["Ga", 0.6395, 0.6538, 0.9421], ["O", 0.8126, 0.8593, 0.9072], ["O", 0.8274, 0.8498, 0.6907], ["O", 0.9813, 0.6386, 0.9175], ["O", 0.712, 0.5722, 0.9132], ["O", 0.8165, 0.1891, 0.798], ["Hf", 0.1727, 0.6577, 0.6693], ["Ga", 0.3691, 0.1846, 0.8831], ["O", 0.1665, 0.0205, 0.6906], ["O", 0.4968, 0.0216, 0.6428], ["O", 0.7444, 0.9843, 0.8575], ["O", 0.1575, 0.8303, 0.9652], ["Ga", 0.3165, 0.4603, 0.8215], ["O", 0.5043, 0.5249, 0.6429], ["Ga", 0.3275, 0.8167, 0.7318], ["O", 0.9927, 0.0104, 0.961], ["Ga", 0.1535, 0.9408, 0.7648], ["O", 0.517, 0.6736, 0.9131], ["O", 0.4713, 0.0109, 0.8266], ["O", 0.8531, 0.6074, 0.8633], ["Ga", 0.499, 0.616, 0.7353], ["O", 0.6829, 0.33, 0.6419], ["O", 0.9853, 0.4801, 0.9636], ["Ga", 0.8039, 0.3507, 0.7792], ["Ga", 0.83, 0.4919, 0.6671], ["O", 0.2692, 0.0933, 0.8499], ["O", 0.2151, 0.5312, 0.6929], ["O", 0.5073, 0.0011, 0.9631], ["Ga", 0.1718, 0.1765, 0.6659], ["O", 0.1907, 0.8368, 0.6424], ["O", 0.684, 0.8334, 0.9633], ["O", 0.2211, 0.9062, 0.7984], ["O", 0.9914, 0.6218, 0.6938], ["Ga", 0.8336, 0.1259, 0.8844], ["Ga", 0.4991, 0.9982, 0.9239], ["Ga", 0.4212, 0.0265, 0.788], ["O", 0.6448, 0.681, 0.8544], ["Ga", 0.506, 0.3416, 0.6945], ["O", 0.5507, 0.0029, 0.7644], ["Ga", 0.9883, 0.5555, 0.7304], ["Ga", 0.7298, 0.0184, 0.7735], ["O", 0.2666, 0.4791, 0.8596], ["Ga", 0.8164, 0.6708, 0.7633], ["O", 0.4951, 0.3018, 0.7356], ["O", 0.172, 0.7443, 0.8523], ["O", 0.6816, 0.5039, 0.6888], ["O", 0.334, 0.8069, 0.9145], ["O", 0.8386, 0.5164, 0.7557]]}, "definitions": "The barrier for holes is the channel's valence edge less the insulator's, and that for electrons is the insulator's conduction edge less the channel's. By our own rule, the glass's valence edge passes over one filled level for every 20 anions, which in oxides usually puts it 0.2 to 0.7 eV under the highest, and with nitrogen can put it further. Its conduction edge passes over up to as many empty levels that are spread over fewer than ten atoms.", "run_times": ["r²SCAN and HSE06 on the channel's crystal (8 atoms): 8 s on 16 vCPUs (Intel Xeon).", "melt, quench and vibrations of the glass with PET-MAD, 6 runs (120 atoms): 2,593 to 2,874 s each on 4 vCPUs (AMD EPYC).", "r²SCAN relaxation of the glass in the DFT code, 6 runs (120 atoms): 208 to 909 s each on 16 vCPUs (AMD EPYC, Intel Xeon).", "levels of the glass in the DFT code, once with HSE06 and twice with dielectric-dependent PBE0, 6 runs (120 atoms): 415 to 1,217 s each on 16 vCPUs (AMD EPYC, Intel Xeon).", "melt and quench of the insulator on the channel with PET-MAD, 10 runs (292 atoms): 1,308 to 3,295 s each on 16 vCPUs (AMD EPYC).", "r²SCAN relaxation of the stack in the DFT code, 10 runs (388 atoms): 197 to 800 s each on 16 vCPUs (AMD EPYC, Intel Xeon)."]}